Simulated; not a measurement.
{"formula": "Fe2AlGe", "space_group": "Fm-3m", "property": "Bader charges", "method": {"name": "r²SCAN, with Bader's analysis of the density", "program": "our DFT code", "known_error": "In our tests on over 100 crystals, our DFT code's and VASP's mean charges of an element differed by 0.01 e in the median, and by about 0.3 e at most, in perchlorates, where our DFT code's match a calculation with all the electrons."}, "notes": ["A Bader charge is not an oxidation state: in a salt it's usually smaller, and in an alloy it also counts how the atoms share the space.", "Our own script averages the atoms' charges, and gives any maximum of the density on a bond between two like atoms of a non-metal or metalloid to those atoms.", "Electrons between the atoms, as in an electride, count as an atom's unless the density has a maximum there.", "The remaining notes are on the crystal's structure and ground state.", "r²SCAN puts the magnetic metals Cr, Fe and Co too low in energy beside many of their compounds, so one that has been made can seem unstable, most of all where that element is among its competing phases.", "r²SCAN can give a metal moments that are too large, or that the real one lacks, and can choose the wrong order."], "structure": {"cell": {"a": 5.722}, "sites": [["Fe", "8c", 0.25, 0.25, 0.25], ["Al", "4a", 0, 0, 0], ["Ge", "4b", 0.5, 0.5, 0.5]], "relaxed_in": "r²SCAN", "starting_structure": "a calculated one from the Materials Project"}, "values": {"mean_charges_e": {"Fe": -0.84, "Al": 1.99, "Ge": -0.31}, "mean_basin_volumes_Å3": {"Fe": 13.9, "Al": 5.1, "Ge": 14.0}}, "ground_state": {"method": "r²SCAN", "program": "our DFT code", "energy_above_hull_meV_per_atom": 198, "magnetic_order": "antiferromagnetic"}, "run_times": {"this_property": ["Our DFT code, r²SCAN single point with Bader charges (4 atoms, 17×17×17 k-mesh, spin-polarised): 68 s on 4 vCPUs (AMD EPYC)."]}}